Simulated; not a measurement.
{"step": "O2* → 2 O*", "covered_by": "hfac*, 3 in the cell, or 1.6 a nm²", "abbreviations": {"hfac": "hexafluoroacetylacetonate, C5HO2F6"}, "face": "Ir(211)", "about": "Part of a network of reactions for the thermal atomic layer deposition of Ir on itself. The slab was cut from the crystal at rev-vdW-DF2's lattice (a = 3.859 Å), and is 8.5 Å thick, with its lowest 50% of atoms held. It has (111) terraces three atoms wide, between (100) steps. In rev-vdW-DF2's tests of this slab with Cl, CO and an adatom, a finer k-mesh than the energies' moved an energy of adsorption by up to 0.008 eV (0.4%), a wider cell (where the site was the same) by 0.009 eV (0.5%), and more held layers by 0.02 eV (1.2%), where the percentages are of those energies' mean size.", "method": "Plane-wave PAW DFT in our DFT code. rev-vdW-DF2 made the structures and vibrations, from starts that learned potentials proposed, and r²SCAN+rVV10, optB88-vdW and RPBE are single points on those structures. optB88-vdW is close kin to rev-vdW-DF2, so their agreement shows little. RPBE has no dispersion, so it binds large fragments too weakly, to the slab and to each other. A star marks what is adsorbed. Energies are electronic, with no zero-point energy unless they say so. PET-MAD ran with D3 dispersion. The slab is Ir120, with its lowest 60 atoms held, in a cell of 1.82 nm² by 27.5 Å, with a dipole correction. Its k-mesh is 2×2 shifted for structures and 2×2 shifted for energies, which are extrapolated from a Gaussian smearing of 0.2 eV. Each energy had a search for lower electronic states. rev-vdW-DF2's also tested for a magnet, and the other methods have spin only where it found one. In a bond or a structure the slab's atoms are marked (s) and the layer's (l), and z is from the slab's highest atom under the layer alone. Atoms count as bonded within 1.22 times the sum of their covalent radii plus 0.1 Å, and hollows of different stacking aren't told apart. Wavenumbers are with the slab held still, so by the reduced mass the stretch of a bond to one of its atoms is too low, by up to about half where that atom is much the lighter. The layer is held still too, so the stretch of a heavy atom's bond to one of its light atoms can be several times too low. The layer's copies are spectators, and whatever the equation names is added to them. Every structure has that same count, which stay whole on the slab but are arranged anew, and its energy is taken against the layer alone, as its own search arranged it, which needn't be the lowest way. What is added can squeeze the spectators into the rest of a small cell, which can cost more than on a wide face at this coverage. Only a metal atom that is added, bare or in a complex, may bond to spectators, and not if one of its ligands is their like. Any other bond to one counts as another species, and so as another step. Whether such a layer would form, or last at a process's temperature, isn't tested here. Each reactant and product is at its lowest found, in a cell of its own with the whole layer. But O2* was sought by landing the free molecule, so a lower form may lie behind a barrier. A path may pass through such a form, and the values still count from the given one.", "the_layer_alone_in_rev-vdW-DF2": {"copies_by_their_bonds": {"C to 1 Ir (×2); O to 1 Ir (×2)": 2, "C to 1 Ir (×2); O to 1 Ir": 1}}, "search": "The learned potential PET-MAD began 18 scans and 40 guesses with the bonds half made, tried tops in 64 further arrangements of the spectators, and refined the lowest. DFT tried 3 of its lowest paths, and a lower one may exist. Moves between sites, of the spectators too, are taken to be faster than the step.", "known_errors": ["Against 15 barriers of small molecules on Ru, Rh, Ir and NiAl, derived from measurements (three are those of functionals that match molecular beams, one of them RPBE), the mean absolute error was 0.41 eV (46% of the mean size) in rev-vdW-DF2, 0.50 (55%) in r²SCAN+rVV10, 0.35 (39%) in optB88-vdW and 0.16 (18%) in RPBE. On average rev-vdW-DF2 put the 7 from the gas 0.56 eV (77%) too low, the 5 splittings on the surface 0.29 eV (31%) too low and the 3 recombinations 0.28 eV (22%) too high. In rev-vdW-DF2, 29 differences between them of over 0.2 eV (0.87 on average) were 58% off, and 86% had the right sign. So rev-vdW-DF2 missed our pass mark (0.2 eV and 25%, with differences under 50% off and 85% right in sign). RPBE met it. Trends between faces are barely tested. No measured case had a halogen, a precursor or a large ligand, or was on Mo or a silicide.", "That check is of clean faces. Among spectators only two values were checked, water's binding among O on Ru and CO's barrier to burning among O on Rh (with 0.44 of a layer, against the measured 0.5), and the mean absolute error was 0.18 eV (20% of the mean size) in rev-vdW-DF2, 0.33 (37%) in r²SCAN+rVV10, 0.18 (21%) in optB88-vdW and 0.27 (30%) in RPBE. These are too few for a pass.", "A lower arrangement may exist. A fragment that is no step's reactant has seldom had such a start.", "Of 161 random states and tops on covered faces, a search twice as long from another seed found one lower by over 0.1 eV for 29 (18%), by 1.12 eV at most, and only a higher one for 25. It found one for 1 of the 2 that had none.", "In 14 random cases with no spin in the narrower cells, VASP's r²SCAN+rVV10 gave the saddles' heights over their two ends within 0.008 eV of this program's on average (1.0% of their mean size), and 0.04 eV at worst."], "outcome": "The top is a saddle that was converged on DFT's forces, with a negative curvature along its mode. DFT relaxations from its two sides gave the structures before and after it. Those could stop at 0.05 eV/Å, so either may be a shelf and no true minimum.", "top_above_the_reactants_eV": {"covered": {"rev-vdW-DF2": 0.01, "r²SCAN+rVV10": 0.03, "optB88-vdW": 0.0, "RPBE": 0.01, "range": "0.03 eV, of values near zero (0.03 eV without RPBE)"}}, "top_above_the_free_molecule_eV": {"covered": {"rev-vdW-DF2": -2.79, "r²SCAN+rVV10": -2.74, "optB88-vdW": -2.73, "RPBE": -2.23, "range": "0.56 eV, 21% of their mean size (0.06 eV without RPBE)", "signs": "agree"}, "clean": {"rev-vdW-DF2": -2.56, "r²SCAN+rVV10": -2.49, "optB88-vdW": -2.58, "RPBE": -1.97}}, "top_above_the_products_eV": {"covered": {"rev-vdW-DF2": 2.02, "r²SCAN+rVV10": 2.13, "optB88-vdW": 1.99, "RPBE": 2.08, "range": "0.14 eV, 7% of their mean size (0.14 eV without RPBE)"}, "clean": {"rev-vdW-DF2": 2.7, "r²SCAN+rVV10": 2.94, "optB88-vdW": 2.7, "RPBE": 2.6}}, "reaction_energy_eV": {"covered": {"rev-vdW-DF2": -2.01, "r²SCAN+rVV10": -2.1, "optB88-vdW": -1.99, "RPBE": -2.07, "range": "0.11 eV, 5% of their mean size (0.11 eV without RPBE)", "signs": "agree"}}, "rise_of_the_top_from_the_clean_face_eV": {"rev-vdW-DF2": -0.24, "r²SCAN+rVV10": -0.26, "optB88-vdW": -0.15, "RPBE": -0.26, "range": "0.11 eV, 48% of their mean size (0.11 eV without RPBE)", "signs": "agree"}, "rates": {"about": "By transition-state theory, at kT/h over the highest in free energy of the top and the two sides, with no tunnelling, diffusion or count of equivalent paths. Where two fragments meet, a constant is per site, and is to be multiplied by both coverages. The adsorbate's atoms vibrate harmonically on a rigid slab, with imaginary modes and those under 50 cm⁻¹ raised to that, which understates the entropy of what is loosely bound. They leave out the layer's own vibrations and the entropy of its arrangements.", "°C": [200, 300, 400], "forward": {"rev-vdW-DF2_zero_point_change_to_the_top_eV": -0.02, "rev-vdW-DF2_prefactor_over_the_top_at_300_°C_per_s": "7.1e+12", "log10_rate_constant_per_s": {"rev-vdW-DF2": [13.0, 13.0, 13.0], "r²SCAN+rVV10": [12.8, 12.8, 12.8], "optB88-vdW": [13.0, 13.1, 13.1], "RPBE": [13.0, 13.0, 13.0], "range": [0.2, 0.3, 0.3], "range_without_RPBE": [0.2, 0.3, 0.3]}}, "backward": {"rev-vdW-DF2_zero_point_change_to_the_top_eV": -0.03, "rev-vdW-DF2_prefactor_over_the_top_at_300_°C_per_s": "1.1e+13", "log10_rate_constant_per_s": {"rev-vdW-DF2": [-8.2, -4.4, -1.8], "r²SCAN+rVV10": [-9.4, -5.5, -2.7], "optB88-vdW": [-8.0, -4.2, -1.6], "RPBE": [-8.8, -5.0, -2.3], "range": [1.4, 1.3, 1.1], "range_without_RPBE": [1.4, 1.3, 1.1]}}, "from_the_gas": {"about": "Of an ideal gas that is trapped at every collision, and then either leaves or takes this step, on 15 sites a nm². It assumes a free way to where the path begins, which may be a ready hole in the layer, so the real chance may be orders of magnitude lower.", "collisions_per_site_and_s_at_10_Pa": [14000.0, 13000.0, 12000.0], "log10_chance_per_collision_if_the_way_in_is_free": {"rev-vdW-DF2": [0.0, 0.0, 0.0], "r²SCAN+rVV10": [0.0, 0.0, 0.0], "optB88-vdW": [0.0, 0.0, 0.0], "RPBE": [0.0, 0.0, 0.0], "range": [0.0, 0.0, 0.0], "range_without_RPBE": [0.0, 0.0, 0.0]}}}, "in_rev-vdW-DF2": {"apart": {"O2*": "O to 1 Ir (×2)", "O*": "O to 2 Ir"}, "along_the_path": {"before": {"eV_against_the_top_on_the_structures_mesh": -0.01, "parting_O1–O2_Å": 1.45, "bonded": "O to 1 Ir (×2)"}, "top": {"eV_against_the_top_on_the_structures_mesh": 0.0, "parting_O1–O2_Å": 1.52, "bonded": "O to 1 Ir (×2)"}, "after": {"eV_against_the_top_on_the_structures_mesh": -1.2, "parting_O1–O2_Å": 2.93, "bonded": "O to 1 Ir (×2)"}}, "at_the_top": {"bonds_to_the_slab_Å": {"O1–Ir(s)": [1.89], "O2–Ir(s)": [1.89]}, "own_bonds_Å": {"O1–O2": 1.52}, "bader_charge_e": -0.75, "bader_charges_e": {"O1": -0.38, "O2": -0.37}, "work_function_eV": {"the_layer_alone": 5.92, "with_it": 5.94}, "wavenumbers_cm-1": "304i 89 251 286 572 591", "to_the_nearest_spectators_Å": ["O1–O(l) 3.68", "O2–F(l) 3.88", "O1–F(l) 4.51"], "structure_Å": "O1 0.00 0.00 1.71; O2 0.31 -1.49 1.71; Ir(s) -0.61 0.48 -0.01; Ir(s) -0.06 -2.19 0.00; O(l) -1.43 3.38 1.98; F(l) 3.05 -3.43 3.64; F(l) 3.23 2.36 3.80"}}, "notes": ["Some of the clean face's values are from a cell of another width."], "doubts": ["The barrier to getting through the layer from the gas has no estimate here, and may be what limits this step."], "run_times": ["a search for a fragment's layers with the learned potential PET-MAD (218 atoms): 7,757 s on 16 vCPUs (AMD EPYC).", "anneals by molecular dynamics, and relaxations with a learned potential, and not DFT (162 atoms): 133 s on one shared H100.", "relaxations with a learned potential, and not DFT (162 atoms): 2 s on one shared H100.", "rev-vdW-DF2 relaxation of a slab in our DFT code, 4 runs (162 atoms): 438 to 728 s each on 16 vCPUs (AMD EPYC).", "rev-vdW-DF2 single point on a slab in our DFT code, with a search for lower electronic states, 4 runs (162 to 164 atoms): 148 to 1,872 s each on 16 vCPUs (AMD EPYC, Intel Xeon).", "a search for a fragment's poses with the learned potential PET-MAD (122 atoms): 337 s on 16 vCPUs (Intel Xeon).", "a search for a step's saddles with the learned potential PET-MAD, 2 runs (122 to 164 atoms): 939 to 3,729 s each on 16 vCPUs (Intel Xeon).", "a search for a fragment's poses among spectators with the learned potential PET-MAD (164 atoms): 769 s on 16 vCPUs (Intel Xeon).", "rev-vdW-DF2 search for a saddle and its ends in our DFT code, with the learned potential PET-MAD choosing the steps (164 atoms): 2,449 s on 16 vCPUs (AMD EPYC).", "r²SCAN+rVV10 single point on a slab in our DFT code, with a search for lower electronic states, 2 runs (162 to 164 atoms): 319 to 338 s each on 16 vCPUs (AMD EPYC).", "optB88-vdW single point on a slab in our DFT code, with a search for lower electronic states, 2 runs (162 to 164 atoms): 113 to 175 s each on 16 vCPUs (AMD EPYC, Intel Xeon).", "RPBE single point on a slab in our DFT code, with a search for lower electronic states, 2 runs (162 to 164 atoms): 130 to 238 s each on 16 vCPUs (AMD EPYC, Intel Xeon).", "rev-vdW-DF2 force constants of an adsorbate by finite differences in our DFT code (164 atoms): 1,030 s on 16 vCPUs (Intel Xeon)."]}